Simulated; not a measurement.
{"formula": "ZrN", "space_group": "Fm-3m", "property": "the elastic constants, and the bulk, shear and Young's moduli", "method": {"name": "small strains, starting from the crystal as relaxed in BLYP", "program": "our DFT code", "run_in": "BLYP", "as_run": ["Our DFT code strained the relaxed crystal, in BLYP."], "in_general": "The cell is strained slightly along each independent direction, its atoms are relaxed, and the elastic constants are read from the stresses, in the ground state's own method and magnetic order. The moduli are Hill's means for a dense polycrystal at 0 K. They say how a perfect crystal gives at first, and nothing of when it yields or breaks. Our DFT code, VASP or ABINIT gives the forces and stresses, and our own scripts fit the constants to them. Outside our DFT code they also relax the atoms, and they correct VASP's stress for its cutoff."}, "notes": ["Our DFT code strained the relaxed crystal, in BLYP."], "structure": {"cell": {"a": 4.647}, "sites": [["Zr", "4a", 0, 0, 0], ["N", "4b", 0.5, 0.5, 0.5]], "relaxed_in": "BLYP", "starting_structure": "a measured one from the Crystallography Open Database"}, "values": {"bulk_modulus_in_GPa": 232, "shear_modulus_in_GPa": 136, "Young's_modulus_in_GPa": 341}, "notes_on_the_results": {"notes": ["Elastic constants in GPa (atoms relaxed under strains of about 2%): C₁₁ = 471, C₁₂ = 112, C₄₄ = 113.", "A polycrystal, by Hill's mean: bulk modulus 232 GPa, shear modulus 136 GPa, Young's modulus 341 GPa, Poisson's ratio 0.25."]}, "run_times": {"this_calculation": ["Our DFT code, BLYP relaxation in a fixed cell for the elastic constants, 2 runs (2 atoms, 25×25×25 k-mesh, 1 step): 2 to 8 s each on 16 vCPUs."]}}